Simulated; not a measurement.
{"formula": "RhSi", "space_group": "P2_13", "property": "electron–phonon coupling and superconductivity", "method": {"name": "An attempt at harmonic phonons and their coupling to the electrons by linear response in r²SCAN, without spin–orbit coupling, and then at the isotropic Eliashberg equations, with an assumed μ* of 0.13, the conventional value (arXiv:cond-mat/9604124), which we take at the phonons' root mean square energy", "program": "dft"}, "notes": ["The DFT code relaxed the crystal again in r²SCAN, where its volume is the same. Linear response gave its harmonic phonons and their coupling to the electrons, on a mesh that stands for a supercell 14 Å wide. The electrons' smearing of 0.4 eV, with which the phonons were calculated, can hide a weak charge-density wave. For the sums over the Fermi surface, the phonons and their coupling were interpolated onto a much denser mesh.", "The remaining notes are on the crystal's structure and ground state.", "A real form can lie above another if it is made at high pressure or temperature. DFT can also misrank two forms, as r²SCAN puts rutile above anatase, and hcp Co above bcc."], "caution": "Some of these results are doubtful; see the notes after them.", "values": {"electron_phonon_coupling_lambda": null, "superconducting_temperature_K": null}, "structure": {"cell": {"a": 4.682}, "sites": [["Rh", "4a", 0.0974, 0.0974, 0.0974], ["Si", "4a", 0.408, 0.408, 0.408]], "relaxed_in": "r²SCAN", "starting_structure": "a calculated one from the Materials Project"}, "ground_state": {"method": "r²SCAN", "program": "dft", "energy_above_hull_meV_per_atom": 39, "magnetic_order": "none"}, "notes_on_the_results": {"notes": ["No value is given. It is a semimetal or a poor metal, with a plasma energy of 1.4 eV in r²SCAN, whose few carriers depend too much on the functional and the mesh.", "The run's numbers follow all the same. They may be far off.", "Coupling: λ = 0.12, with 0.12 states per eV per atom at r²SCAN's Fermi level. The phonons that couple have a logarithmic mean of 23.8 meV and a root mean square of 28.6 meV, so λ⟨ω²⟩ = 98 meV². That product goes inversely as the mass of the atoms that move, so it weighs light atoms most, and compares the strength of scattering only between crystals of like masses. The highest phonon is 49.9 meV.", "Phonons under 24.9 meV give half of λ. By wavevector, the 12% of the zone that couples most strongly gives half. The three lowest of the 24 branches give 14%. By the atoms that move, Rh gives 0.08 and Si gives 0.04.", "Transition: the isotropic Eliashberg equations give none down to 0.1 K with an assumed repulsion of μ* = 0.13, or even 0.10.", "The coupling makes the electrons 1 + λ = 1.12 times as heavy, and with that their heat capacity over the temperature is γ = 0.65 mJ/(mol K²) per formula unit. The bands alone give a plasma energy of E = 1.4 eV and a Fermi speed of v = 0.28 × 10⁶ m/s, in the mean over directions. With no isotropic transition, no gap, penetration depth or coherence length is given.", "With an eighth of the points on the mesh for the Fermi surface, λ comes out within 1%. The density of states on the mesh for the Fermi surface is 4% below the converged one, so λ is probably about as much too low. The figure that is given for the states at the Fermi level is the converged one, and not the mesh's. The phonons' own mesh wasn't refined. The phonons were calculated directly at none of the wavevectors that would double the primitive cell, so an instability there could be missed.", "The remaining notes are on the crystal's structure and ground state.", "The crystal lies 39 meV per atom above another structure of this formula, one from the Materials Project in space group Pnma."], "on_the_method": {"known_error": "In our tests on 39 superconductors it gave 0.3 to 5.5 times the measured transition temperature, and typically 1.3 times, on 20 its λ was typically 1.5 times the value inferred from experiment, and a few metals that hardly superconduct, or don't, got transitions of up to 12 K. Those runs had passed the checks that this one failed."}}, "run_times": {"this_property": ["r²SCAN single point, 2 runs (8 atoms): 7 s (5×5×5 k-mesh) and 7 s (864 k-points) on 4 vCPUs.", "r²SCAN relaxation (8 atoms, 432 k-points, 3 steps): 8 s on 4 vCPUs (AMD EPYC).", "r²SCAN DFPT electron–phonon coupling with its ground state, Boltzmann resistivity and Eliashberg equations (8 atoms, 6×6×6 k-mesh, 3×3×3 q-mesh, 18×18×18 fine k- and q-mesh): 16 min on 60 vCPUs (Intel Xeon).", "Together these used 16 vCPU-hours."]}}